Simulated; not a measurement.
{"formula": "K6TeCl4", "space_group": "Cmcm", "property": "relaxed structure and formation energy", "method": {"name": "r²SCAN+rVV10", "program": "dft"}, "notes": ["A learned potential took the relaxation's first steps, and DFT finished it. No distortion of lower symmetry was looked for, except any that an order of spins or orbitals brings, so the crystal may be unstable against one.", "The values with spin–orbit coupling rest on a further run, with no atom moved. All the others leave it out.", "The hull is built from a list of measured and predicted phases of these elements, in the same method. Most of those were relaxed by a learned potential and then loosely by DFT, which in a few left the potential's cell as it was.", "A label such as K1 counts that element's sites, in the structure's order.", "The formation energy is relative to bcc K, trigonal Te and Cl₂ molecules.", "Our list of phases has no other structure of this formula, so none was compared.", "The gap in r²SCAN+rVV10 is typically 20 to 30% too narrow, by our tests."], "values": {"formation_energy_eV_per_atom": -1.956, "energy_above_hull_meV_per_atom": 37, "cohesive_energy_eV_per_atom": 3.16, "band_gap_eV": 1.88, "gap_is_direct": false, "least_direct_gap_eV": 1.9, "density_g_per_cm3": 2.26, "volume_Å3_per_atom": 33.61, "magnetic_order": "none", "formation_energy_with_spin_orbit_eV_per_atom": -1.955, "band_gap_with_spin_orbit_eV": 1.84, "least_direct_gap_with_spin_orbit_eV": 1.84, "dimensions_of_bonding": 3, "is_polar": false, "nearest_neighbours_Å": {"K–Cl": 3.04, "K–Te": 3.35}, "neighbours": {"K1": "6 Cl (2 at 3.07 and 4 at 3.16 Å) [KCl₆ octahedron, angles 85 to 95°]", "K2": "2 Cl at 3.04 Å and 2 Te at 3.35 Å [KCl₂Te₂, with angles of 88, 105 and 138°]", "K3": "5 Cl (1 at 3.15 and 4 at 3.16 Å) and 1 Te at 3.92 Å [KCl₅Te octahedron, angles 85 to 97°]", "K4": "3 Cl (1 at 3.04 and 2 at 3.18 Å) and 2 Te at 3.46 Å [KCl₃Te₂ square pyramid]", "Te": "8 K (2 at 3.35, 4 at 3.46 and 2 at 3.92 Å)", "Cl1 and Cl2": "6 K at 3.04 to 3.18 Å"}, "lowest_mixture_of_other_formulas": [{"formula": "KCl", "space_group": "Fm-3m", "share_of_atoms": 0.727, "formation_energy_eV_per_atom": -2.288, "structure_is_from": "the Materials Project"}, {"formula": "K2Te", "space_group": "Fm-3m", "share_of_atoms": 0.273, "formation_energy_eV_per_atom": -1.205, "structure_is_from": "the Materials Project"}], "energy_above_that_mixture_meV_per_atom": 37}, "structure": {"cell": {"a": 4.655, "b": 14.172, "c": 22.413}, "sites": [["K", "4a", 0, 0, 0], ["K", "4c", 0, 0.1715, 0.25], ["K", "8f", 0, 0.2657, 0.5889], ["K", "8f", 0, 0.4529, 0.1606], ["Te", "4c", 0, 0.8412, 0.25], ["Cl", "8f", 0, 0.0939, 0.1234], ["Cl", "8f", 0, 0.3618, 0.0377]], "relaxed_in": "r²SCAN+rVV10", "before_relaxation": {"source": "a calculated one from the Alexandria database", "space_group": "Cmcm", "cell": {"a": 4.708, "b": 14.852, "c": 22.666}, "sites": [["K", "4a", 0, 0, 0], ["K", "4c", 0, 0.1806, 0.25], ["K", "8f", 0, 0.2671, 0.5887], ["K", "8f", 0, 0.4519, 0.1615], ["Te", "4c", 0, 0.8421, 0.25], ["Cl", "8f", 0, 0.0941, 0.1252], ["Cl", "8f", 0, 0.3621, 0.0386]]}}, "notes_on_the_results": {"notes": ["No moments survive from a start with parallel spins.", "The band gap is indirect, from the zone-boundary point k = (0, 1, 0) to Γ. The least direct gap lies at Γ. Here k is in the reciprocal axes of the conventional cell."], "on_the_method": {"known_error": "On compounds with a large volume per atom in our tests, it missed measured formation enthalpies by 0.06 eV per atom and volumes by 1.7% on average. Its competing phases and elements may have used any of our builds. Put on one zero, their energies agreed within 0.13 meV per atom in nine of ten, but about one magnetic run in fifty ended in another state."}}, "run_times": {"relaxation_and_ground_state": ["The learned potential PET-MAD, first guess at the structure, which DFT may not use (22 atoms): 9 s on 4 vCPUs (AMD EPYC).", "r²SCAN+rVV10 single point, 2 runs (22 atoms): 14 s (15 k-points, spin-polarised) and 21 s (54 k-points) on 16 vCPUs (Intel Xeon).", "r²SCAN+rVV10 single point (22 atoms, 12 k-points): 21 s on 4 vCPUs (Intel Xeon).", "r²SCAN+rVV10 relaxation (22 atoms, 15 k-points, 5 steps): 15 s on 16 vCPUs (Intel Xeon).", "r²SCAN+rVV10 single point with band energies, 2 runs (22 atoms, 15 k-points): 12 s (bands at 43 k-points) and 20 s (bands at 19 k-points) on 16 vCPUs (Intel Xeon).", "r²SCAN+rVV10+SOC single point with band energies (22 atoms, 12 k-points, bands at 11 k-points): 36 s on 16 vCPUs (Intel Xeon).", "Together these used 33 vCPU-minutes."]}}